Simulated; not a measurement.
{"formula": "GeAsSe", "space_group": "C2/m", "property": "point defect", "of": {"defect": "P on Se's site"}, "method": {"name": "r²SCAN+rVV10 supercell at one k-point, searched from several starting structures in PBEsol, corrected for its size, and set against HSE06's band edges", "program": "VASP 6.6.1, with our DFT code for the band edges and the permittivity, and pydefect 0.10.1 for the correction", "known_error": "Twenty-four acceptors' levels were 0.26 eV from measured ones on average, and mostly too deep; formation energies were 0.5 eV off for Schottky and Frenkel pairs, nearly all in halides, and a like calculation of neutral oxygen vacancies was 0.8 eV off."}, "notes": ["Charges from +1 to −1 were calculated, in a supercell of 48 atoms whose images lie 10.2 Å apart. There, at one mean-value k-point, away from Γ, VASP relaxed seven defect structures with PBEsol, and then, with r²SCAN+rVV10, the best at each charge that the defect held. A relaxation stops, often at its first step in the second functional, once it is predicted to gain under 4 meV more in the first or 8 meV in the second, and that gain is counted. One that runs out of steps may have up to 50 meV left. The size correction (after Kumagai and Oba) uses a static permittivity of 8.3 to 14.9 by axis."], "caution": "Some of these results are doubtful; see the notes after them.", "structure": {"cell": {"a": 11.511, "b": 3.84, "c": 6.773, "beta": 93.78}, "sites": [["Ge", "4i", 0.0514, 0, 0.2916], ["As", "4i", 0.4003, 0, 0.9192], ["Se", "4i", 0.1454, 0, 0.6151]], "relaxed_in": "r²SCAN+rVV10", "starting_structure": "a calculated one from the Alexandria database"}, "values": {"host_band_gap_eV": 1.08, "stable_charges": [0, -1], "transition_levels": [{"charges": "0/-1", "above_valence_band_eV": 0.84, "below_conduction_band_eV": 0.24}], "formation_energy_with_fermi_level_at_valence_band_top_eV": {"+1": 1.19, "0": 0.85, "-1": 1.69}, "formation_energy_with_fermi_level_in_mid_gap_eV": 0.85, "growth_for_these_energies": {"favours_the_defect": "most", "chemical_potentials_from_elements_at_0_K_eV": {"P": 0.0, "Se": -0.39}, "in_equilibrium_with": ["the phases into which the crystal would decompose, in its place", "solid GeAs₂ from the Materials Project", "solid GePSe (structure by analogy)"]}, "unpaired_electrons": {"0": 1, "-1": 0}, "capture_of_a_carrier": {"charge_before": -1, "captures": "hole", "zero_phonon_line_eV": 0.84, "relaxation_energy_eV": 0.14, "mean_phonon_energy_meV": 21, "huang_rhys_factor": 6.7, "classical_barrier_to_nonradiative_capture_eV": 0.86, "emission_peak_if_radiative_eV": 0.7, "emission_width_at_300_K_eV": 0.21}}, "ground_state": {"method": "r²SCAN+rVV10", "program": "our DFT code", "energy_above_hull_meV_per_atom": 59, "magnetic_order": "none"}, "notes_on_the_results": {"notes": ["Aligned by the mean electrostatic potential, HSE06's valence-band top lies 0.22 eV below r²SCAN+rVV10's, and its conduction-band bottom 0.20 eV above r²SCAN+rVV10's, whose gap is 0.66 eV with the supercell's settings. Unless it is said below, a deep level stays put while those edges move, so its depth changes by that edge's shift.", "No positive state was found to be stable in the gap (though the crossing (+1/0) lies only 0.34 eV inside the valence band).", "At a charge of −1, it has 2 Ge at 2.29 Å, where Se had 2 Ge at 2.38 Å. At a charge of 0, with one unpaired electron and 50% of the atoms' spin on one P, it has 2 Ge at 2.33 Å, where Se had 2 Ge at 2.38 Å.", "These energies put the crystal 36 meV per atom above its competing phases of other formulas, so it is taken as level with them, which narrows the chemical potentials' range or fixes them.", "At a charge of −1 the defect can capture a hole from the valence-band top, which frees 0.84 eV. The atoms then move, by 3.4 amu^½ Å in mass-weighted distance, and give 0.14 eV to phonons, so the emission peaks at 0.70 eV. Of that relaxation, 0.02 eV is the correction for the cell's size, mostly for the ions' polarisation beyond it. The motion and its forces are only those within the cell. By the forces that set off that motion, the phonons' mean energy is 21 meV, and so the Huang–Rhys factor is 6.7. That makes the band 0.13 eV wide at half its height in the cold, and 0.21 eV at 300 K. The two states' parabolas cross 0.86 eV up, which is the classical barrier to capture without light. Any error in HSE06's gap passes into these energies. Stiff modes rule the phonons' mean energy, so the Huang–Rhys factor is a lower bound. In our tests in GaN, this method's emission peaks were 0.15 to 0.9 eV too low.", "At a charge of +1, where it isn't stable, the last carriers may be the band's own, which only so small a cell holds near the defect. Only the nearest neighbours are listed, so longer bonds may be left out.", "The remaining notes are on the crystal's structure and ground state.", "The crystal lies 59 meV per atom above another structure of this formula, a measured one (COD 1524563) in space group Pnna.", "At its size, the gap in r²SCAN+rVV10 is typically 20 to 40% too narrow, by our tests, and can be under half the real one."]}, "run_times": {"this_property": ["Our DFT code, r²SCAN single point, 2 runs (6 atoms): 5 s (60 k-points) and 12 s (288 k-points) on 4 vCPUs (AMD EPYC).", "Our DFT code, r²SCAN single point with band energies (6 atoms, 162 k-points, bands at 235 k-points): 8 s on 16 vCPUs (AMD EPYC).", "Our DFT code, r²SCAN single point with band energies, 3 runs (6 atoms): from 8 s (162 k-points, bands at 15 k-points) to 12 s (162 k-points, bands at 50 k-points) on 4 vCPUs (AMD EPYC), summing to 30 s.", "Our DFT code, HSE06 single point with band energies (6 atoms, 108 k-points, bands at 6 k-points): 99 s on 16 vCPUs (AMD EPYC).", "Our DFT code, r²SCAN DFPT Γ-point phonons, permittivity and Born charges with their ground state (6 atoms, 288 k-points, further k-points of its own for the field's response): 87 s on 16 vCPUs (AMD EPYC).", "pydefect, finite-size charge corrections, 7 runs: 2 to 3 s each on 4 vCPUs (AMD EPYC), summing to 19 s.", "Its runs, timed or not, include those on the perfect crystal, and any on an element, but not those behind its hull of competing phases."]}}